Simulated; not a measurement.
{"material": "amorphous As₃₀Ge₁₁Te₅₉", "nominal_atomic_percent": {"As": 30.0, "Ge": 11.0, "Te": 59.0}, "how_its_cells_were_made": "A learned potential (a NEP) cooled 6 melts of about 100 atoms (starting temperature 1200 K) at 0.7 K/ps, under 0.3 GPa, and another, PET-MAD, annealed them. VASP, in r²SCAN+rVV10 without spin, then relaxed each glass's atoms and volume at 0 K. The melts were cooled under a load, which was chosen to bring six trial glasses near their measured densities. So fast a quench leaves more disorder than a real glass has, and the composition may really crystallise or unmix.", "cell": "Number 6 of 6. One cell's values scatter about the glass's.", "atoms_in_the_cell": {"As": 30, "Ge": 11, "Te": 59}, "structure": {"method": "A learned potential's quench, last relaxed in r²SCAN+rVV10 by our DFT code.", "cubic_cell_side_angstrom": 14.87, "positions_angstrom": {"As": [[5.26, 3.19, 13.85], [13.44, 1.88, 5.31], [3.59, 10.69, 3.94], [9.55, 9.33, 0.34], [8.92, 9.64, 7.22], [7.52, 6.55, 5.27], [7.15, 3.73, 0.48], [1.33, 11.47, 4.5], [11.09, 1.39, 4.38], [9.71, 3.35, 5.11], [4.76, 14.25, 7.64], [6.5, 9.94, 7.83], [10.31, 12.61, 1.76], [10.97, 1.77, 1.94], [7.62, 10.25, 4.42], [12.6, 8.53, 6.29], [1.98, 12.39, 8.08], [8.34, 11.45, 0.74], [10.98, 10.37, 12.67], [9.07, 7.15, 7.14], [3.57, 3.56, 1.98], [6.54, 10.39, 2.19], [0.16, 9.35, 12.87], [14.7, 10.08, 3.13], [1.19, 9.89, 1.1], [2.33, 4.84, 13.21], [3.38, 9.21, 1.96], [2.68, 4.36, 7.39], [13.68, 1.28, 13.66], [9.46, 12.37, 4.05]], "Ge": [[13.51, 3.66, 14.36], [8.2, 12.22, 13.14], [11.07, 2.67, 11.58], [0.21, 7.69, 3.59], [10.26, 9.46, 9.31], [9.32, 14.63, 5.04], [1.54, 12.97, 11.66], [7.48, 4.44, 11.32], [2.5, 3.72, 10.98], [13.44, 11.15, 8.7], [5.35, 5.78, 8.45]], "Te": [[10.35, 14.02, 13.55], [12.5, 2.3, 7.68], [14.02, 4.02, 2.04], [10.73, 7.3, 4.9], [7.73, 8.03, 1.84], [3.12, 2.22, 4.2], [4.89, 3.65, 9.9], [11.59, 10.09, 1.78], [12.04, 13.1, 7.13], [2.43, 1.09, 11.37], [4.59, 1.41, 0.78], [9.74, 4.32, 2.69], [5.97, 13.73, 13.62], [1.64, 12.44, 0.73], [5.09, 13.63, 10.21], [3.89, 12.85, 2.56], [11.72, 11.45, 4.93], [7.09, 11.68, 10.13], [4.25, 11.47, 13.55], [12.61, 8.31, 12.76], [6.3, 4.54, 6.36], [6.43, 12.0, 5.98], [7.24, 0.79, 3.89], [0.5, 9.13, 10.25], [3.53, 7.02, 12.29], [2.75, 0.9, 8.26], [5.89, 4.71, 2.58], [9.84, 4.25, 9.98], [14.8, 13.46, 9.39], [1.22, 4.05, 5.18], [0.72, 4.17, 9.12], [11.74, 4.65, 6.26], [1.4, 1.2, 14.16], [8.68, 0.33, 1.48], [2.73, 10.89, 10.19], [14.72, 6.94, 6.08], [14.68, 5.5, 12.83], [7.22, 1.93, 12.54], [12.21, 7.77, 8.78], [2.65, 6.96, 3.05], [6.67, 1.21, 7.47], [9.31, 8.59, 11.59], [13.24, 6.71, 2.02], [9.76, 0.44, 11.18], [1.02, 10.28, 6.82], [7.07, 7.31, 9.51], [12.86, 14.37, 1.61], [10.89, 3.78, 13.98], [5.75, 8.46, 5.34], [6.11, 9.81, 12.27], [7.94, 5.84, 13.88], [0.31, 0.59, 2.69], [14.59, 14.42, 5.26], [5.47, 7.31, 14.29], [14.36, 11.89, 13.14], [13.56, 1.96, 11.1], [9.0, 14.62, 7.63], [11.23, 11.72, 10.32], [3.21, 6.97, 7.63]]}}, "density": {"method": "The volume that VASP's r²SCAN+rVV10 gave after the learned potential's quench.", "known_error": "It was about 4% under the measured density in 32 chalcogenide glasses and films.", "g_per_cm3": 5.34}, "thermal_conductivity": {"method": "Calculated by the harmonic theory of Allen and Feldman, in r²SCAN+rVV10 without spin, by our plane-wave PAW DFT code. That relaxed the cell's atoms again at its volume, to 0.003 eV/Å, and found its force constants by perturbation theory, at 300 eV and Γ. They were interpolated to 4×4×4 wavevectors. The long-ranged forces of the Born charges are left out in this cell, and the levels there are smeared by 0.05 eV. A mode's diffusivity sums its couplings to the others by the heat flux, and we gave that sum's delta function a Gaussian's standard deviation of 0.3 meV, which is four spacings of the lower half of the modes. The modes have Bose–Einstein statistics, and the structure is frozen at every temperature. Anharmonicity, the long free paths of sound waves, any electrons' heat and a film's interfaces are left out.", "known_error": "It usually reads low, and it failed its check on changes. For about 35 chalcogenide glasses and films at room temperature, it gave a median of about 0.75 of the measured value, and 0.6 to 1.15 for eight in ten. Most bulk selenides read about 0.7, as did Ge₂Sb₂Te₅, the best-measured film, while one laboratory's films and two Te-rich glasses mostly read high. It followed the changes among bulk Ge–Ga–Se glasses, but among like tellurides it did worse than assuming none. Other temperatures are unchecked, and many such glasses soften or crystallise below 600 K.", "cautions": ["Some of these results are doubtful; see the notes after them."], "at_300_k_w_per_m_k": 0.139, "along_x_y_and_z_at_300_k_w_per_m_k": [0.145, 0.121, 0.149], "by_temperature_w_per_m_k": {"100 K": 0.131, "150 K": 0.135, "200 K": 0.137, "250 K": 0.138, "300 K": 0.139, "400 K": 0.139, "500 K": 0.139, "600 K": 0.139}, "notes_on_the_results": {"cautions": ["In this cell, some interpolated modes away from Γ are imaginary, and are left out.", "Its response to a field was very uneven, or off by over 10% by the program's estimate, so it was run again without the field."]}}, "run_times": ["r²SCAN+rVV10 relaxation, perturbation theory with a field and Allen–Feldman sums in our DFT code (100 atoms): 3,192 s on 16 vCPUs (AMD EPYC).", "r²SCAN+rVV10 relaxation, perturbation theory and Allen–Feldman sums in our DFT code (100 atoms): 2,764 s on 16 vCPUs (AMD EPYC)."]}